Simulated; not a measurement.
{"formula": "PuSb4O12", "space_group": "Im-3", "property": "Bader charges", "method": {"name": "r²SCAN+U (U = 1 eV on Pu), with Bader's analysis of the density", "program": "our DFT code", "known_error": "In our tests on over 100 crystals, our DFT code's and VASP's mean charges of an element differed by 0.01 e in the median, and by about 0.3 e at most, in perchlorates, where our DFT code's match a calculation with all the electrons."}, "notes": ["A Bader charge is not an oxidation state: in a salt it's usually smaller, and in an alloy it also counts how the atoms share the space.", "Our own script averages the atoms' charges, and gives any maximum of the density on a bond between two like atoms of a non-metal or metalloid to those atoms.", "The values leave out spin–orbit coupling.", "The remaining notes are on the crystal's structure and ground state.", "r²SCAN+U can choose the wrong magnetic order, or give one to a crystal that really has none."], "caution": "The crystal's structure or ground state is in some doubt; see the notes after the results.", "values": {"mean_charges_e": {"Pu": 2.48, "Sb": 3.16, "O": -1.26}, "mean_basin_volumes_Å3": {"Pu": 14.3, "Sb": 9.0, "O": 14.1}}, "structure": {"cell": {"a": 7.607}, "sites": [["Pu", "2a", 0, 0, 0], ["Sb", "8c", 0.25, 0.25, 0.25], ["O", "24g", 0, 0.1866, 0.2734]], "relaxed_in": "r²SCAN+U (U = 1 eV on Pu)", "starting_structure": "a calculated one from the Alexandria database"}, "ground_state": {"method": "r²SCAN+U", "program": "our DFT code", "energy_above_hull_meV_per_atom": 2, "magnetic_order": "ferromagnetic", "kind_of_order_is_decided_in_this_method": false}, "notes_on_the_results": {"notes": ["The remaining notes are on the crystal's structure and ground state.", "The ground state's moments on plutonium are the spins alone, without the orbital moments that spin–orbit coupling brings. The real moments on plutonium, and their order, may be quite different, or they may vanish.", "The magnetic order is undecided, since the lowest states are too close to rank with confidence."]}, "run_times": {"this_property": ["Our DFT code, r²SCAN+U single point with Bader charges (17 atoms, 6×6×6 k-mesh, spin-polarised): 32 s on 4 vCPUs (AMD EPYC)."]}}